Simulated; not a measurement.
{"formula": "SrNiAs", "space_group": "I4_1md", "property": "electric field gradients and quadrupole couplings", "method": {"name": "r²SCAN", "program": "our DFT code", "known_error": "In our tests on 74 crystals, 83 quadrupole couplings of various elements lay typically 10% from the measured ones, and within 25% four times in five, though small ones can be far off."}, "notes": ["The gradients are for atoms at rest. Vzz is the tensor's principal value of largest size. A coupling is the size of eQVzz/h, for the isotope's tabulated quadrupole moment Q (Stone, IAEA, INDC(NDS)-0833, 2021).", "The gradient at Ni is less sure than the known error says. In our repeats of gradients over 0.3 × 10²¹ V/m² that passed our other checks, our DFT code's and VASP's sizes differed by over a quarter at 17 of 48 sites of Ni and 12 of 44 of Ir, against 4% of all others."], "caution": "Some of these results are doubtful; see the notes after them.", "values": {"sites": {"Sr": {"Vzz_1e21_V_per_m2": -1.32, "asymmetry": 0.18, "isotope": "87Sr", "quadrupole_coupling_size_MHz": 9.72, "highest_NQR_line_MHz": 1.62}, "Ni": {"Vzz_1e21_V_per_m2": 2.32, "asymmetry": 0.16, "isotope": "61Ni", "quadrupole_coupling_size_MHz": 9.1, "highest_NQR_line_MHz": 4.57}, "As": {"Vzz_1e21_V_per_m2": 2.32, "asymmetry": 0.9, "Vzz_axis": "at right angles to c", "isotope": "75As", "quadrupole_coupling_size_MHz": 17.5, "highest_NQR_line_MHz": 9.84}}}, "structure": {"cell": {"a": 4.235, "c": 14.131}, "sites": [["Sr", "4a", 0, 0, 0], ["Ni", "4a", 0, 0, 0.4141], ["As", "4a", 0, 0, 0.5819]], "relaxed_in": "r²SCAN", "starting_structure": "a calculated one from the Alexandria database"}, "ground_state": {"method": "r²SCAN", "program": "our DFT code", "energy_above_hull_meV_per_atom": 42, "magnetic_order": "none"}, "notes_on_the_results": {"notes": ["By Löwdin's projections, As's p orbital along the axis of Vzz holds 1.29 electrons, and the two across it 1.32 each on average. These counts move charge from anions to cations, so they compare only between sites with like neighbours, and to about 0.03 electron. In our tests an imbalance of under 0.2 electron followed the gradient poorly.", "At Sr and Ni, a coarser mesh of k-points may change the gradient by up to a quarter, or by 0.04 × 10²¹ V/m² where it is small.", "Where the asymmetry is near 1, Vzz's sign and axis say little.", "The remaining notes are on the crystal's structure and ground state.", "Another structure of this formula, one built by analogy with a form of SrPdAs, in space group P6_3/mmc, lies 32 meV per atom below the crystal."]}, "run_times": {"this_property": ["Our DFT code, r²SCAN single point with electric field gradients (6 atoms, 3,087 k-points): 18 s on 16 vCPUs (Intel Xeon).", "Our DFT code, r²SCAN single point with electric field gradients (6 atoms, 1,728 k-points): 64 s on 4 vCPUs (Intel Xeon).", "Our DFT code, r²SCAN single point (6 atoms, 800 k-points): 52 s on 4 vCPUs (Intel Xeon).", "Together these used 13 vCPU-minutes."]}}